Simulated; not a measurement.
{"step": "CCCCC* → CCC* + C2*", "face": "C54-TiSi₂(111)", "about": "Part of a survey of atoms and small clusters of C, B, Si and P, some with N or O, which a precursor or co-reactant might leave in the thermal atomic layer deposition of TiSi2 on itself. The slab was cut from the crystal at rev-vdW-DF2's lattice (a = 4.805, b = 8.267, c = 8.541 Å), and is 6.9 Å thick, with its lowest 42% of atoms held and Si outermost. In rev-vdW-DF2 it had the lowest surface energy of 26 endings of 9 low-index faces that aren't polar, each in its smallest cell, at chemical potentials midway between those of the film's equilibria with its two neighbouring solids. In rev-vdW-DF2's tests of this slab with Cl, CO and an adatom, a finer k-mesh than the energies' moved an energy of adsorption by up to 0.01 eV (1.1%), a wider cell (where the site was the same) by 0.006 eV (0.5%), and more held layers by 0.04 eV (3.5%), where the percentages are of those energies' mean size. The film is taken to be this form of the crystal, though it may grow in another, or be amorphous.", "method": "Plane-wave PAW DFT in our DFT code. rev-vdW-DF2 made the structures and vibrations, from starts that learned potentials proposed, and r²SCAN+rVV10, optB88-vdW and RPBE are single points on those structures. optB88-vdW is close kin to rev-vdW-DF2, so their agreement shows little, and RPBE has no dispersion, so it binds large fragments too weakly. A star marks what is adsorbed. Each fragment is alone in its cell on a clean face, where a film that grows is crowded and rough. Energies are electronic, with no zero-point energy unless they say so. The slab is Ti24Si48, with its lowest 30 atoms held, in a cell of 1.36 nm² by 22.5 Å, with a dipole correction. Its k-mesh is 2×2 shifted for structures and 3×3 for energies, which are extrapolated from a Gaussian smearing of 0.2 eV. Each energy had a search for lower electronic states. rev-vdW-DF2's also tested for a magnet, and the other methods have spin only where it found one. Wavenumbers are with the slab held still, so by the reduced mass the stretch of a bond to one of its atoms is too low, by up to about half where that atom is much the lighter. Reactants and products are each at their lowest found, and apart, from runs that aren't among those timed here. Atoms count as bonded within 1.22 times the sum of their covalent radii plus 0.1 Å, and hollows of different stacking aren't told apart.", "search": "The learned potential PET-MAD began 18 scans and 40 guesses with the bonds half made, and refined the lowest, which it also tried at 24 other places. Another learned potential climbed from 32 copies of the lowest tops. DFT tried 3 of the lowest paths, and a lower one may exist. Moves between sites and conformers are taken to be faster than the step. One calculator jumped between all these structures, which is the likely cause of any warning on its trajectory's energy.", "known_errors": ["Against 15 barriers of small molecules on Ru, Rh, Ir and NiAl, derived from measurements (three are those of functionals that match molecular beams, one of them RPBE), the mean absolute error was 0.41 eV (46% of the mean size) in rev-vdW-DF2, 0.50 (55%) in r²SCAN+rVV10, 0.35 (39%) in optB88-vdW and 0.16 (18%) in RPBE. On average rev-vdW-DF2 put the 7 from the gas 0.56 eV (77%) too low, the 5 splittings on the surface 0.29 eV (31%) too low and the 3 recombinations 0.28 eV (22%) too high. In rev-vdW-DF2, 29 differences between them of over 0.2 eV (0.87 on average) were 58% off, and 86% had the right sign. So rev-vdW-DF2 missed our pass mark (0.2 eV and 25%, with differences under 50% off and 85% right in sign). RPBE met it. Trends between faces are barely tested. No measured case had a halogen, a precursor or a large ligand, or was on Mo or a silicide.", "No measured case had B, Si, P, a bare cluster or a C–C scission, and the error in an energy of formation grows with each atom.", "A random 162 steps were searched again on PET-MAD alone, about three times as hard and from another seed. In rev-vdW-DF2 its top was over 0.1 eV lower (about 14% of a typical barrier) in 24, and that much higher in 11. Only 10 of the lower ones were converged saddles that lead to the products, and those were at most 0.5 eV lower.", "As a test of the program alone, VASP made r²SCAN+rVV10 single points on the same structures for 1099 steps of smaller fragments without spin. Its barriers differed from our DFT code's by a mean 0.004 eV (0.6% of their mean size), and by at most 0.03."], "outcome": "The top is a saddle that was converged on DFT's forces, with a negative curvature along its mode. DFT relaxations from its two sides gave the structures before and after it. Those could stop at 0.05 eV/Å, so either may be a shelf and no true minimum.", "top_above_the_reactants_eV": {"rev-vdW-DF2": 1.38, "r²SCAN+rVV10": 1.38, "optB88-vdW": 1.33, "RPBE": 1.45, "range": "0.12 eV, 9% of their mean size (0.05 eV without RPBE)"}, "reaction_energy_eV": {"rev-vdW-DF2": 0.43, "r²SCAN+rVV10": 0.62, "optB88-vdW": 0.5, "RPBE": 0.68, "range": "0.25 eV, 45% of their mean size (0.19 eV without RPBE)", "signs": "agree"}, "rates": {"about": "By transition-state theory, at kT/h over the highest in free energy of the top and the two sides, with no tunnelling, diffusion or count of equivalent paths. Where two fragments meet, a constant is per site, and is to be multiplied by both coverages. The adsorbate's atoms vibrate harmonically on a rigid slab, with imaginary modes and those under 50 cm⁻¹ raised to that, which understates the entropy of what is loosely bound.", "°C": [200, 300, 400], "forward": {"rev-vdW-DF2_zero_point_change_to_the_top_eV": -0.09, "rev-vdW-DF2_prefactor_over_the_top_at_300_°C_per_s": "3.6e+13", "log10_rate_constant_per_s": {"rev-vdW-DF2": [-0.3, 2.2, 4.0], "r²SCAN+rVV10": [-0.3, 2.2, 4.0], "optB88-vdW": [0.2, 2.6, 4.4], "RPBE": [-1.0, 1.6, 3.5], "range": [1.2, 1.0, 0.9], "range_without_RPBE": [0.5, 0.4, 0.4]}}, "backward": {"rev-vdW-DF2_zero_point_change_to_the_top_eV": 0.0, "rev-vdW-DF2_prefactor_over_the_top_at_300_°C_per_s": "1.0e+13", "log10_rate_constant_per_s": {"rev-vdW-DF2": [2.9, 4.7, 6.0], "r²SCAN+rVV10": [4.9, 6.3, 7.4], "optB88-vdW": [4.1, 5.7, 6.8], "RPBE": [4.8, 6.3, 7.3], "range": [2.0, 1.6, 1.4], "range_without_RPBE": [2.0, 1.6, 1.4]}}}, "in_rev-vdW-DF2": {"apart": {"CCCCC*": "C to 2 Si and 1 Ti; C to 1 Si and 1 Ti (×2); C to 1 Si and 2 Ti; C to 2 Si and 2 Ti", "C2*": "C to 2 Si and 2 Ti (×2)", "CCC*": "C to 2 Si and 2 Ti; C to 1 Si and 2 Ti; C to 1 Si and 3 Ti"}, "along_the_path": {"before": {"eV_against_the_top_on_the_structures_mesh": -0.05, "parting_C3–C4_Å": 1.52, "bonded": "C to 2 Si and 2 Ti; C to 2 Si; C to 1 Si and 2 Ti (×2); C to 1 Si and 1 Ti"}, "top": {"eV_against_the_top_on_the_structures_mesh": 0.0, "parting_C3–C4_Å": 1.77, "bonded": "C to 2 Si and 2 Ti; C to 2 Si and 1 Ti; C to 1 Si and 2 Ti (×2); C to 1 Si and 1 Ti"}, "after": {"eV_against_the_top_on_the_structures_mesh": -0.63, "parting_C3–C4_Å": 3.05, "bonded": "C to 2 Si and 2 Ti; C to 2 Si and 1 Ti; C to 1 Si and 2 Ti (×3)"}}, "at_the_top": {"bonds_to_the_slab_Å": {"C1–Si(s)": [1.92, 2.03], "C1–Ti(s)": [2.11, 2.37], "C2–Si(s)": [1.95, 2.22], "C2–Ti(s)": [2.62], "C3–Ti(s)": [2.03, 2.38], "C3–Si(s)": [2.15], "C4–Si(s)": [1.9], "C4–Ti(s)": [2.23], "C5–Si(s)": [1.8], "C5–Ti(s)": [2.14, 2.34]}, "own_bonds_Å": {"C1–C2": 1.42, "C2–C3": 1.42, "C3–C4": 1.77, "C4–C5": 1.33}, "bader_charge_e": -4.88, "bader_charges_e": {"C1": -1.48, "C2": -0.67, "C3": -0.83, "C4": -0.71, "C5": -1.2}, "work_function_eV": {"clean": 4.68, "with_it": 4.75}, "d_band_centre_of_the_bonded_atoms_when_clean_eV": 1.08, "largest_move_of_a_slab_atom_Å": 1.44, "wavenumbers_cm-1": "241i 217 286 319 351 407 458 467 513 553 624 698 1071 1279 1510", "structure_Å": "C1 0.00 0.00 0.17; C2 1.26 -0.48 0.62; C3 2.52 -0.06 0.12; C4 3.40 -1.56 0.46; C5 4.67 -1.81 0.17; Ti(s) 1.22 0.55 -1.79; Ti(s) -1.75 -0.16 -0.99; Si(s) 0.17 -1.76 -0.83; Si(s) -0.44 1.87 0.17; Si(s) 1.78 -2.29 1.14; Ti(s) 4.20 -0.10 -1.02; Si(s) 2.89 2.04 -0.14; Ti(s) 4.33 -3.20 -1.69; Si(s) 6.25 -1.66 -0.68"}}, "notes_on_the_results": {"doubts": ["CCC* moves an atom of the slab by 0.86 Å, so it doesn't simply lie on the face as that was cut.", "The top moves an atom of the slab by 1.44 Å, so it doesn't simply lie on the face as that was cut."]}, "run_times": ["a search for a fragment's poses with the learned potential PET-MAD (77 atoms): 387 s on 16 vCPUs (AMD EPYC).", "a search for a step's saddles with the learned potential PET-MAD (77 atoms): 316 s on 16 vCPUs (AMD EPYC).", "rev-vdW-DF2 search for a saddle and its ends in our DFT code, with the learned potential PET-MAD choosing the steps (77 atoms): 698 s on 16 vCPUs (Intel Xeon).", "rev-vdW-DF2 relaxation of a slab in our DFT code (72 atoms): 25 s on 16 vCPUs (AMD EPYC).", "rev-vdW-DF2 single point on a slab in our DFT code, with a search for lower electronic states, 3 runs (72 to 77 atoms): 15 to 250 s each on 16 vCPUs (AMD EPYC).", "r²SCAN+rVV10 single point on a slab in our DFT code, with a search for lower electronic states, 2 runs (72 to 77 atoms): 68 to 218 s each on 16 vCPUs (AMD EPYC, Intel Xeon).", "optB88-vdW single point on a slab in our DFT code, with a search for lower electronic states, 2 runs (72 to 77 atoms): 23 to 51 s each on 16 vCPUs (AMD EPYC, Intel Xeon).", "RPBE single point on a slab in our DFT code, with a search for lower electronic states, 2 runs (72 to 77 atoms): 31 to 40 s each on 16 vCPUs (AMD EPYC).", "searches for saddles and their ends with a learned potential, and not DFT (77 atoms): 19 s on one shared H100.", "rev-vdW-DF2 force constants of an adsorbate by finite differences in our DFT code (77 atoms): 432 s on 16 vCPUs (AMD EPYC)."]}